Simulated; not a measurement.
{"material": "ZrB₂ on InAlAs₂(110)", "family": "semiconductors under one contact", "design": {"semiconductor": "InAlAs2", "face": "(110)", "contact": "ZrB2"}, "name": "ZrB₂ on InAlAs₂(110)", "semiconductor": "InAlAs2", "semiconductor_face": "(110)", "contact": "ZrB2", "contact_structure": "AlB₂ type", "contact_space_group": "P6/mmm", "spin": "none, so any magnetic order is left out", "terminating_element": null, "segregated_element": null, "method": "Periodic cells of alternating semiconductor and contact, each with two interfaces and its own orientation of the contact, which takes the strain. The learned potential PET-MAD chose each cell's endings and arrangement. Our DFT code then relaxed all but the semiconductor's middle in r²SCAN (PAW, 480 eV). A barrier joins r²SCAN's Fermi level to the bulk's HSE06 band edges through the electrostatic potential in that middle, with spin–orbit coupling in the valence edge. It and the interface energy are means of the cell's two interfaces. The interface energy is against the bulk semiconductor and the strained contact, whose strain energy is the learned potential's, at the chemical potentials given, which are in the middle of any range that is left free, and against the pure element for any added atoms. That with no reservoir has each cell at the potentials that favour it least, of those that the two crystals allow with the difference between the two mixed elements held as given. A relaxation has settled once its forces are under 0.12 eV/Å and the next step promises under 0.03 eV, or once they are under 0.35 eV/Å and two steps have gained under 0.03 eV.", "check_against_measurements": {"summary": "The calculated electron barriers were compared with 84 published values, for cleanly laid metals and a few silicides on 16 semiconductors, and their difference between two semiconductors under one contact was 0.42 eV off (root mean square), or 0.38 eV without two partly finished cases. Diamond, SiC, GaN and ZnO were then set aside, as their barriers had been 0.6 to 1.2 eV off in separate checks of changing the contact, and on the other eleven it was 0.30 eV off, against 0.58 eV for predicting none, with barriers that were 0.16 eV too low on average, and nearly 0.4 eV on ZnS, ZnTe and CdTe. The difference between two contacts on one III–V crystal was worse than predicting none, and so was that between two nitrides or other such compounds on Si or Ge. On Ge, counting a later comparison, six of the seven contacts that were calculated under 0.35 eV measure 0.49 to 0.60. The ordered alloys, InAs, GaSb, AlSb, AlP, BP, BAs, BeTe, CdSe, the polar faces of CdS, compound contacts on any of these but Si and Ge, hole barriers, interface energies and the effect of changing the face are unchecked.", "properties": {"electron barrier": {"bar": "missed, with an error in a change of 0.42 eV, against a bar of 0.40 and 1.50 for predicting no change, once two partly finished cases are counted", "least_change_taken_as_resolved": "0.45 eV"}}, "failed": {"a barrier's change between two contacts on one III–V crystal": "an error in a change of 0.22 eV, against a bar of 0.40 and 0.17 for predicting no change", "a barrier's change between two nitrides or other such compounds on Si or Ge": "an error in a change of 0.36 eV, against a bar of 0.40 and 0.26 for predicting no change"}}, "notes": ["arsenic's chemical potential is against its layers as r²SCAN relaxed them, which lie much further apart than in grey arsenic", "every interface is clean and at 0 K; the search lets the outer 3 to 4 Å of each crystal mix, which for a reactive metal can take up most or all of the contact, as that may be only 11 Å thick", "the search is short and can miss the lowest arrangement, and the barriers have no image lowering or band bending", "the k-mesh is shifted to leave out the zone's centre, so states at a band's very edge aren't sampled; a negative barrier means that the Fermi level lies in the band, and its size is rough", "VASP supplied the band edges' small steps from the k-mesh to the true extrema, and the spin–orbit shift", "the two mixed elements' chemical potentials differ as the energies of formation of InAs and AlAs do, or as nearly as the contact allows", "InAlAs₂ is an ordered crystal, which stands for the alloy with equal parts"], "caution": "Some of these results are doubtful; see the notes after them.", "electron_barrier_eV": 0.46, "hole_barrier_eV": 0.9, "hse06_band_gap_eV": 1.36, "interface_energy_J_per_m2": 1.64, "interface_energy_with_no_reservoir_J_per_m2": 2.99, "values_are": "means over the cells", "cells_without_a_result": 0, "barrier_standard_error_eV": 0.08, "barrier_standard_error_is": "from the difference between a cell's two interfaces", "chemical_potentials_against_the_elements_eV": {"In": -0.37, "Al": -0.85, "As": -0.37, "Zr": -1.6, "B": -0.8}, "cells": [{"contact_face": "(10-10)", "contact_strains_percent": [1.3, -4.3], "area_angstrom2": 98.1, "formula": "Al24As56B72In26Zr45", "electron_barrier_eV": 0.55, "hole_barrier_eV": 0.81, "interface_energy_J_per_m2": 1.56, "k_mesh": [4, 4, 1], "largest_force_eV_per_angstrom": 0.111, "relaxation_settled": true, "thickest_mixed_layer_angstrom": 0.0, "contact_atoms": 117, "contact_atoms_over_3.6_angstrom_from_the_semiconductors": 76, "structure_from_the_learned_potential": {"lattice_angstrom": [[8.311, 5.901, 0.0], [-8.311, 5.901, 0.0], [-1.485, -4.07, 40.606]], "species": ["Zr", "Zr", "Zr", "Zr", "Zr", "Zr", "Zr", "Zr", "Zr", "B", "B", "B", "B", "B", "B", "B", "B", "B", "B", "B", "B", "B", "B", "B", "B", "B", "B", "Zr", "Zr", "Zr", "Zr", "Zr", "Zr", "Zr", "Zr", "Zr", "As", "As", "As", "As", "As", "As", "In", "In", "In", "As", "Al", "Al", "Al", "Al", "As", "As", "As", "As", "In", "As", "As", "As", "In", "In", "In", "Al", "Al", "Al", "Al", "As", "As", "As", "As", "As", "As", "As", "As", "In", "In", "In", "In", "Al", "As", "Al", "As", "Al", "As", "Al", "As", "As", "As", "As", "As", "In", "In", "In", "In", "Al", "As", "Al", "As", "Al", "As", "Al", "As", "As", "As", "As", "As", "In", "In", "In", "In", "Al", "As", "Al", "As", "Al", "As", "Al", "As", "As", "As", "As", "As", "In", "In", "In", "In", "Al", "Al", "As", "Al", "Al", "As", "As", "As", "In", "In", "In", "As", "As", "As", "As", "As", "As", "Zr", "Zr", "Zr", "Zr", "Zr", "Zr", "Zr", "Zr", "Zr", "B", "B", "B", "B", "B", "B", "B", "B", "B", "B", "B", "B", "B", "B", "B", "B", "B", "B", "Zr", "Zr", "Zr", "Zr", "Zr", "Zr", "Zr", "Zr", "Zr", "B", "B", "B", "B", "B", "B", "B", "B", "B", "B", "B", "B", "B", "B", "B", "B", "B", "B", "Zr", "Zr", "Zr", "Zr", "Zr", "Zr", "Zr", "Zr", "Zr", "B", "B", "B", "B", "B", "B", "B", "B", "B", "B", "B", "B", "B", "B", "B", "B", "B", "B"], "cartesian_positions_angstrom": [[-0.704, 9.277, -18.625], [2.995, 4.024, -18.622], [1.148, 6.651, -18.623], [-6.242, 5.341, -18.607], [-3.471, 7.304, -18.611], [5.765, 5.996, -18.6], [-1.623, 4.68, -18.584], [0.225, 2.058, -18.579], [3.913, 8.618, -18.577], [-1.154, 6.987, -17.689], [-3.01, 9.598, -17.688], [3.439, 6.315, -17.677], [1.595, 8.94, -17.674], [0.702, 4.36, -17.668], [-5.773, 7.637, -17.651], [-0.242, 11.561, -17.646], [-3.938, 5.018, -17.623], [-2.086, 2.381, -17.597], [4.376, 4.998, -16.87], [-0.217, 5.685, -16.868], [0.67, 10.248, -16.865], [-2.082, 8.296, -16.855], [-4.85, 6.33, -16.843], [2.507, 7.624, -16.832], [1.638, 3.052, -16.822], [-1.157, 1.068, -16.765], [-3.017, 3.697, -16.719], [0.198, 7.973, -15.818], [-4.369, 8.628, -15.804], [-2.49, 6.041, -15.79], [2.079, 5.328, -15.771], [-1.644, 10.555, -15.775], [4.76, 7.215, -15.764], [-5.42, 4.066, -15.758], [-7.128, 6.593, -15.748], [-0.616, 3.43, -15.747], [-3.05, 3.705, -14.513], [-1.19, 1.097, -14.442], [-4.731, 6.389, -14.06], [-0.11, 5.759, -13.931], [4.205, 4.853, -13.788], [0.518, 10.268, -13.738], [-2.003, 8.46, -13.568], [2.213, 7.854, -13.557], [1.815, 2.951, -13.525], [6.328, 7.13, -11.675], [0.03, 11.64, -11.45], [-4.312, 6.198, -11.474], [4.314, 5.752, -11.401], [-0.03, 5.984, -11.392], [1.874, 1.516, -11.301], [-2.116, 7.336, -11.25], [2.201, 7.051, -11.143], [-4.114, 4.594, -9.522], [-2.081, 2.842, -9.553], [-0.091, 4.561, -9.376], [0.06, 10.43, -9.315], [4.172, 4.517, -9.284], [2.163, 8.893, -9.275], [2.009, 3.041, -9.202], [-2.047, 8.906, -9.18], [-4.145, 5.854, -7.327], [-0.013, 5.889, -7.276], [-0.01, 11.822, -7.262], [4.174, 5.922, -7.251], [6.23, 7.288, -7.325], [2.08, 7.234, -7.255], [-6.219, 7.22, -7.247], [-2.082, 7.208, -7.223], [-4.156, 4.554, -5.194], [0.0, 10.455, -5.194], [0.0, 4.554, -5.194], [4.156, 4.554, -5.194], [2.078, 8.852, -5.194], [-2.078, 8.852, -5.194], [-2.078, 2.951, -5.194], [2.078, 2.951, -5.194], [-4.156, 5.901, -3.117], [2.078, 7.249, -3.117], [8.311, 5.901, -3.117], [-2.078, 7.249, -3.117], [0.0, 5.901, -3.117], [6.233, 7.249, -3.117], [4.156, 5.901, -3.117], [-6.233, 7.249, -3.117], [-4.156, 4.554, -1.039], [0.0, 10.455, -1.039], [0.0, 4.554, -1.039], [4.156, 4.554, -1.039], [2.078, 8.852, -1.039], [-2.078, 8.852, -1.039], [-2.078, 2.951, -1.039], [2.078, 2.951, -1.039], [-4.156, 5.901, 1.039], [2.078, 7.249, 1.039], [8.311, 5.901, 1.039], [-2.078, 7.249, 1.039], [0.0, 5.901, 1.039], [6.233, 7.249, 1.039], [4.156, 5.901, 1.039], [-6.233, 7.249, 1.039], [-4.156, 4.554, 3.117], [0.0, 10.455, 3.117], [0.0, 4.554, 3.117], [4.156, 4.554, 3.117], [2.078, 8.852, 3.117], [-2.078, 8.852, 3.117], [-2.078, 2.951, 3.117], [2.078, 2.951, 3.117], [-4.156, 5.901, 5.194], [2.078, 7.249, 5.194], [8.311, 5.901, 5.194], [-2.078, 7.249, 5.194], [0.0, 5.901, 5.194], [6.233, 7.249, 5.194], [4.156, 5.901, 5.194], [-6.233, 7.249, 5.194], [-4.164, 4.519, 7.216], [0.023, 4.572, 7.27], [4.137, 4.555, 7.282], [0.01, 10.452, 7.28], [-2.074, 8.872, 7.245], [2.071, 2.919, 7.278], [2.056, 8.825, 7.308], [-2.046, 2.958, 7.31], [-4.149, 5.845, 9.269], [4.108, 5.966, 9.312], [-2.048, 7.195, 9.284], [0.121, 5.789, 9.437], [0.056, 11.717, 9.392], [6.286, 7.185, 9.407], [-6.239, 7.276, 9.432], [2.063, 7.356, 9.507], [1.212, 3.565, 11.049], [-3.696, 4.102, 11.398], [-2.414, 8.795, 11.341], [4.021, 4.843, 11.496], [0.003, 10.775, 11.741], [-1.865, 1.757, 11.9], [2.093, 8.054, 12.074], [-5.404, 6.873, 12.344], [-0.804, 6.117, 12.325], [6.113, 5.238, 13.568], [0.494, 1.235, 13.584], [-0.288, 8.532, 13.591], [-5.981, 4.524, 13.6], [1.601, 5.842, 13.632], [3.366, 3.286, 13.65], [4.295, 7.786, 13.653], [-1.258, 3.843, 13.663], [-3.103, 6.532, 13.69], [-0.77, 6.184, 14.608], [-5.433, 6.84, 14.62], [-3.575, 4.217, 14.624], [-2.646, 8.828, 14.646], [1.052, 3.556, 14.65], [1.981, 8.152, 14.66], [-1.732, 1.586, 14.687], [0.107, 10.78, 14.705], [3.83, 5.54, 14.71], [-1.711, 7.513, 15.476], [1.955, 2.248, 15.477], [0.139, 4.868, 15.48], [-4.508, 5.52, 15.476], [4.753, 4.229, 15.506], [-2.659, 2.906, 15.504], [7.498, 6.178, 15.512], [1.04, 9.464, 15.51], [2.902, 6.84, 15.527], [0.592, 7.169, 16.428], [-2.183, 5.204, 16.424], [-4.032, 7.828, 16.432], [-6.811, 5.858, 16.435], [3.351, 9.138, 16.436], [-1.264, 9.793, 16.443], [-0.342, 2.574, 16.439], [2.436, 4.543, 16.453], [5.207, 6.514, 16.461], [0.125, 4.878, 17.374], [-2.653, 2.913, 17.387], [2.894, 6.843, 17.397], [-1.718, 7.498, 17.374], [-4.497, 5.531, 17.369], [1.046, 9.461, 17.39], [4.745, 4.218, 17.399], [1.97, 2.248, 17.374], [7.509, 6.184, 17.396], [-0.798, 6.189, 18.286], [-3.573, 4.22, 18.287], [1.97, 8.151, 18.302], [-2.646, 8.812, 18.299], [-5.418, 6.842, 18.285], [0.12, 10.774, 18.3], [3.82, 5.528, 18.31], [1.048, 3.563, 18.288], [-1.725, 1.595, 18.302], [-3.108, 6.518, 19.209], [-5.88, 4.546, 19.214], [-0.339, 8.48, 19.224], [3.358, 3.235, 19.222], [0.585, 1.268, 19.215], [6.124, 5.201, 19.233], [1.51, 5.858, 19.223], [-1.262, 3.895, 19.208], [4.278, 7.824, 19.228], [-0.799, 6.189, 20.14], [-3.572, 4.221, 20.132], [1.97, 8.151, 20.152], [-2.646, 8.81, 20.159], [-5.416, 6.843, 20.136], [0.121, 10.773, 20.146], [3.817, 5.527, 20.168], [1.049, 3.565, 20.139], [-1.726, 1.596, 20.145], [-1.726, 7.504, 21.059], [-4.493, 5.532, 21.039], [1.044, 9.464, 21.054], [4.739, 4.22, 21.091], [1.972, 2.256, 21.047], [7.511, 6.181, 21.054], [2.898, 6.833, 21.076], [0.126, 4.875, 21.045], [-2.648, 2.908, 21.043]]}, "structure_relaxed_in_r2scan": {"lattice_angstrom": [[8.311, 5.901, 0.0], [-8.311, 5.901, 0.0], [-1.532, -4.049, 40.636]], "species": ["Zr", "Zr", "Zr", "Zr", "Zr", "Zr", "Zr", "Zr", "Zr", "B", "B", "B", "B", "B", "B", "B", "B", "B", "B", "B", "B", "B", "B", "B", "B", "B", "B", "Zr", "Zr", "Zr", "Zr", "Zr", "Zr", "Zr", "Zr", "Zr", "As", "As", "As", "As", "As", "As", "In", "In", "In", "As", "Al", "Al", "Al", "Al", "As", "As", "As", "As", "In", "As", "As", "As", "In", "In", "In", "Al", "Al", "Al", "Al", "As", "As", "As", "As", "As", "As", "As", "As", "In", "In", "In", "In", "Al", "As", "Al", "As", "Al", "As", "Al", "As", "As", "As", "As", "As", "In", "In", "In", "In", "Al", "As", "Al", "As", "Al", "As", "Al", "As", "As", "As", "As", "As", "In", "In", "In", "In", "Al", "As", "Al", "As", "Al", "As", "Al", "As", "As", "As", "As", "As", "In", "In", "In", "In", "Al", "Al", "As", "Al", "Al", "As", "As", "As", "In", "In", "In", "As", "As", "As", "As", "As", "As", "Zr", "Zr", "Zr", "Zr", "Zr", "Zr", "Zr", "Zr", "Zr", "B", "B", "B", "B", "B", "B", "B", "B", "B", "B", "B", "B", "B", "B", "B", "B", "B", "B", "Zr", "Zr", "Zr", "Zr", "Zr", "Zr", "Zr", "Zr", "Zr", "B", "B", "B", "B", "B", "B", "B", "B", "B", "B", "B", "B", "B", "B", "B", "B", "B", "B", "Zr", "Zr", "Zr", "Zr", "Zr", "Zr", "Zr", "Zr", "Zr", "B", "B", "B", "B", "B", "B", "B", "B", "B", "B", "B", "B", "B", "B", "B", "B", "B", "B"], "cartesian_positions_angstrom": [[-0.655, 9.26, -18.63], [3.041, 4.012, -18.617], [1.191, 6.636, -18.634], [-6.198, 5.328, -18.62], [-3.426, 7.299, -18.618], [5.804, 5.982, -18.603], [-1.571, 4.673, -18.584], [0.27, 2.048, -18.575], [3.958, 8.602, -18.584], [-1.111, 6.974, -17.702], [-2.963, 9.586, -17.7], [3.489, 6.295, -17.693], [1.639, 8.932, -17.698], [0.744, 4.349, -17.676], [-5.726, 7.619, -17.655], [-0.192, 11.548, -17.666], [-3.89, 5.008, -17.638], [-2.046, 2.375, -17.611], [4.432, 4.976, -16.861], [-0.176, 5.682, -16.874], [0.723, 10.234, -16.851], [-2.035, 8.28, -16.847], [-4.81, 6.318, -16.853], [2.544, 7.603, -16.835], [1.684, 3.038, -16.791], [-1.123, 1.056, -16.767], [-2.972, 3.692, -16.723], [0.275, 7.932, -15.852], [-4.328, 8.608, -15.823], [-2.456, 6.059, -15.784], [2.111, 5.337, -15.803], [-1.582, 10.541, -15.808], [4.786, 7.187, -15.771], [-5.344, 4.05, -15.831], [-7.076, 6.565, -15.753], [-0.573, 3.44, -15.744], [-3.011, 3.696, -14.503], [-1.164, 1.079, -14.514], [-4.763, 6.343, -14.047], [-0.087, 5.725, -13.966], [4.066, 4.812, -13.727], [0.318, 10.211, -13.592], [-2.029, 8.511, -13.563], [2.249, 8.007, -13.538], [1.779, 2.977, -13.498], [6.209, 7.221, -11.67], [-0.117, 11.683, -11.428], [-4.357, 6.192, -11.49], [4.253, 5.782, -11.375], [-0.047, 5.978, -11.432], [1.813, 1.474, -11.294], [-2.153, 7.302, -11.295], [2.157, 7.079, -11.166], [-4.146, 4.607, -9.506], [-2.123, 2.852, -9.533], [-0.121, 4.568, -9.379], [0.003, 10.436, -9.304], [4.141, 4.504, -9.276], [2.118, 8.91, -9.297], [1.976, 3.038, -9.224], [-2.08, 8.88, -9.22], [-4.167, 5.867, -7.326], [-0.024, 5.896, -7.283], [-0.03, 11.823, -7.261], [4.156, 5.92, -7.256], [6.212, 7.291, -7.314], [2.064, 7.247, -7.264], [-6.242, 7.232, -7.25], [-2.097, 7.215, -7.227], [-4.156, 4.554, -5.194], [0.0, 10.455, -5.194], [0.0, 4.554, -5.194], [4.156, 4.554, -5.194], [2.078, 8.852, -5.194], [-2.078, 8.852, -5.194], [-2.078, 2.951, -5.194], [2.078, 2.951, -5.194], [-4.156, 5.901, -3.117], [2.078, 7.249, -3.117], [8.311, 5.901, -3.117], [-2.078, 7.249, -3.117], [0.0, 5.901, -3.117], [6.233, 7.249, -3.117], [4.156, 5.901, -3.117], [-6.233, 7.249, -3.117], [-4.156, 4.554, -1.039], [0.0, 10.455, -1.039], [0.0, 4.554, -1.039], [4.156, 4.554, -1.039], [2.078, 8.852, -1.039], [-2.078, 8.852, -1.039], [-2.078, 2.951, -1.039], [2.078, 2.951, -1.039], [-4.156, 5.901, 1.039], [2.078, 7.249, 1.039], [8.311, 5.901, 1.039], [-2.078, 7.249, 1.039], [0.0, 5.901, 1.039], [6.233, 7.249, 1.039], [4.156, 5.901, 1.039], [-6.233, 7.249, 1.039], [-4.156, 4.554, 3.117], [0.0, 10.455, 3.117], [0.0, 4.554, 3.117], [4.156, 4.554, 3.117], [2.078, 8.852, 3.117], [-2.078, 8.852, 3.117], [-2.078, 2.951, 3.117], [2.078, 2.951, 3.117], [-4.156, 5.901, 5.194], [2.078, 7.249, 5.194], [8.311, 5.901, 5.194], [-2.078, 7.249, 5.194], [0.0, 5.901, 5.194], [6.233, 7.249, 5.194], [4.156, 5.901, 5.194], [-6.233, 7.249, 5.194], [-4.17, 4.489, 7.191], [0.028, 4.56, 7.271], [4.125, 4.56, 7.273], [-0.008, 10.452, 7.277], [-2.093, 8.884, 7.24], [2.075, 2.9, 7.29], [2.04, 8.822, 7.311], [-2.041, 2.954, 7.313], [-4.144, 5.845, 9.217], [4.114, 5.962, 9.319], [-2.044, 7.165, 9.229], [0.133, 5.861, 9.402], [0.014, 11.71, 9.408], [6.262, 7.228, 9.435], [-6.243, 7.22, 9.416], [2.099, 7.387, 9.516], [1.258, 3.597, 10.881], [-3.65, 4.072, 11.324], [-2.415, 8.713, 11.319], [3.997, 4.683, 11.406], [-0.068, 10.723, 11.746], [-1.882, 1.749, 11.958], [2.111, 8.049, 12.139], [-5.398, 6.876, 12.402], [-0.792, 6.072, 12.313], [6.072, 5.271, 13.61], [0.492, 1.226, 13.611], [-0.29, 8.531, 13.596], [-5.986, 4.531, 13.623], [1.601, 5.846, 13.656], [3.378, 3.289, 13.677], [4.292, 7.822, 13.713], [-1.242, 3.847, 13.692], [-3.094, 6.528, 13.706], [-0.769, 6.196, 14.624], [-5.434, 6.839, 14.638], [-3.577, 4.223, 14.621], [-2.65, 8.838, 14.629], [1.056, 3.553, 14.639], [1.971, 8.154, 14.675], [-1.743, 1.591, 14.715], [0.105, 10.796, 14.711], [3.829, 5.568, 14.71], [-1.708, 7.522, 15.487], [1.957, 2.252, 15.497], [0.146, 4.873, 15.499], [-4.506, 5.527, 15.497], [4.748, 4.245, 15.524], [-2.649, 2.912, 15.535], [7.495, 6.187, 15.534], [1.031, 9.476, 15.524], [2.895, 6.852, 15.553], [0.586, 7.176, 16.447], [-2.18, 5.215, 16.44], [-4.03, 7.838, 16.442], [-6.814, 5.864, 16.456], [3.345, 9.149, 16.455], [-1.264, 9.804, 16.453], [-0.34, 2.578, 16.461], [2.441, 4.554, 16.466], [5.201, 6.521, 16.48], [0.126, 4.887, 17.391], [-2.655, 2.923, 17.405], [2.887, 6.854, 17.414], [-1.718, 7.508, 17.394], [-4.497, 5.542, 17.388], [1.043, 9.469, 17.406], [4.745, 4.225, 17.415], [1.971, 2.253, 17.395], [7.506, 6.192, 17.416], [-0.798, 6.2, 18.303], [-3.572, 4.231, 18.305], [1.967, 8.16, 18.318], [-2.648, 8.82, 18.315], [-5.419, 6.851, 18.303], [0.116, 10.782, 18.316], [3.816, 5.537, 18.328], [1.05, 3.57, 18.304], [-1.723, 1.601, 18.323], [-3.107, 6.526, 19.227], [-5.881, 4.555, 19.233], [-0.343, 8.49, 19.244], [3.359, 3.245, 19.24], [0.584, 1.276, 19.241], [6.121, 5.208, 19.25], [1.509, 5.863, 19.243], [-1.26, 3.903, 19.227], [4.274, 7.835, 19.244], [-0.801, 6.201, 20.163], [-3.572, 4.23, 20.153], [1.967, 8.16, 20.174], [-2.645, 8.821, 20.185], [-5.416, 6.85, 20.16], [0.12, 10.779, 20.169], [3.814, 5.537, 20.19], [1.049, 3.572, 20.158], [-1.726, 1.603, 20.167], [-1.731, 7.514, 21.082], [-4.491, 5.541, 21.061], [1.038, 9.475, 21.074], [4.737, 4.231, 21.114], [1.974, 2.261, 21.067], [7.509, 6.188, 21.076], [2.897, 6.841, 21.092], [0.127, 4.882, 21.067], [-2.65, 2.916, 21.063]]}}, {"contact_face": "(0001)", "contact_strains_percent": [4.7, -2.0], "area_angstrom2": 98.1, "formula": "Al24As55B88In28Zr54", "electron_barrier_eV": 0.34, "hole_barrier_eV": 1.02, "interface_energy_J_per_m2": 1.52, "rough_electron_barriers_at_the_semiconductors_upper_and_lower_faces_from_the_field_in_its_middle_eV": [0.21, 0.46], "k_mesh": [4, 2, 1], "largest_force_eV_per_angstrom": 0.064, "relaxation_settled": true, "thickest_mixed_layer_angstrom": 0.0, "contact_atoms": 142, "contact_atoms_over_3.6_angstrom_from_the_semiconductors": 115, "structure_from_the_learned_potential": {"lattice_angstrom": [[8.311, 0.0, 0.0], [0.0, 11.803, 0.0], [1.655, 2.053, 43.956]], "species": ["B", "B", "B", "B", "B", "B", "B", "B", "B", "B", "B", "B", "B", "B", "B", "B", "B", "B", "B", "B", "B", "B", "Zr", "Zr", "Zr", "Zr", "Zr", "Zr", "Zr", "Zr", "Zr", "Zr", "In", "As", "As", "As", "As", "As", "As", "In", "In", "In", "As", "Al", "Al", "Al", "Al", "As", "As", "As", "In", "As", "As", "As", "In", "As", "In", "In", "Al", "Al", "As", "As", "Al", "As", "Al", "As", "As", "As", "As", "As", "In", "In", "In", "In", "Al", "As", "Al", "As", "Al", "As", "Al", "As", "As", "As", "As", "As", "In", "In", "In", "In", "Al", "As", "Al", "As", "Al", "As", "Al", "As", "As", "As", "As", "As", "In", "In", "In", "In", "Al", "As", "Al", "As", "Al", "As", "Al", "As", "In", "In", "As", "In", "In", "As", "As", "As", "As", "As", "As", "As", "Al", "Al", "Al", "Al", "In", "In", "In", "In", "As", "As", "As", "As", "As", "Zr", "Zr", "Zr", "Zr", "Zr", "Zr", "Zr", "Zr", "Zr", "Zr", "Zr", "B", "B", "B", "B", "B", "B", "B", "B", "B", "B", "B", "B", "B", "B", "B", "B", "B", "B", "B", "B", "B", "B", "Zr", "Zr", "Zr", "Zr", "Zr", "Zr", "Zr", "Zr", "Zr", "Zr", "Zr", "B", "B", "B", "B", "B", "B", "B", "B", "B", "B", "B", "B", "B", "B", "B", "B", "B", "B", "B", "B", "B", "B", "Zr", "Zr", "Zr", "Zr", "Zr", "Zr", "Zr", "Zr", "Zr", "Zr", "Zr", "B", "B", "B", "B", "B", "B", "B", "B", "B", "B", "B", "B", "B", "B", "B", "B", "B", "B", "B", "B", "B", "B", "Zr", "Zr", "Zr", "Zr", "Zr", "Zr", "Zr", "Zr", "Zr", "Zr", "Zr"], "cartesian_positions_angstrom": [[2.163, 5.403, -17.738], [4.462, 3.242, -17.704], [2.708, 3.609, -17.706], [0.441, 5.764, -17.707], [1.245, 8.976, -17.693], [3.451, 6.866, -17.703], [7.491, 4.347, -17.689], [8.273, 7.509, -17.687], [1.446, 2.172, -17.679], [2.966, 8.624, -17.683], [5.222, 6.47, -17.685], [5.742, 4.72, -17.683], [6.514, 7.896, -17.672], [8.018, 2.556, -17.668], [0.712, 10.753, -17.657], [6.744, 1.104, -17.652], [4.999, 1.457, -17.649], [7.277, 11.121, -17.645], [5.991, 9.663, -17.646], [4.239, 10.042, -17.645], [3.727, 0.006, -17.638], [1.976, 0.386, -17.637], [3.895, 5.062, -16.106], [7.832, 9.278, -16.028], [6.228, 2.972, -16.014], [0.952, 4.018, -16.004], [3.226, 1.836, -15.988], [4.7, 8.196, -15.972], [0.189, 0.763, -15.946], [5.528, 11.428, -15.895], [7.025, 6.154, -15.891], [2.46, 10.374, -15.877], [1.696, 7.179, -15.118], [4.328, 3.383, -13.902], [4.93, 5.974, -13.898], [3.904, 0.167, -13.833], [8.314, 10.812, -13.812], [3.928, 9.494, -13.708], [7.99, 4.568, -13.663], [1.665, 2.518, -13.523], [6.56, 8.48, -13.514], [6.664, 1.734, -13.512], [2.054, 7.273, -11.859], [0.05, 5.868, -11.463], [4.232, 6.178, -11.459], [8.307, 11.6, -11.313], [4.012, 0.14, -11.317], [1.877, 1.385, -11.218], [6.4, 7.367, -11.201], [6.255, 1.136, -11.092], [2.074, 8.605, -9.549], [4.182, 4.612, -9.47], [4.041, 10.381, -9.4], [8.317, 4.615, -9.334], [6.261, 3.031, -9.271], [0.115, 10.336, -9.252], [2.072, 3.063, -9.243], [6.236, 8.983, -9.198], [4.136, 11.76, -7.305], [4.15, 5.878, -7.299], [2.091, 7.233, -7.299], [6.227, 1.323, -7.274], [0.033, 11.814, -7.261], [2.104, 1.361, -7.258], [8.308, 5.939, -7.246], [6.208, 7.243, -7.247], [8.311, 10.455, -5.194], [8.311, 4.554, -5.194], [4.156, 10.455, -5.194], [4.156, 4.554, -5.194], [6.233, 8.852, -5.194], [6.233, 2.951, -5.194], [2.078, 8.852, -5.194], [2.078, 2.951, -5.194], [8.311, 0.0, -3.117], [6.233, 7.249, -3.117], [8.311, 5.901, -3.117], [6.233, 1.348, -3.117], [4.156, 0.0, -3.117], [2.078, 7.249, -3.117], [4.156, 5.901, -3.117], [2.078, 1.348, -3.117], [8.311, 10.455, -1.039], [8.311, 4.554, -1.039], [4.156, 10.455, -1.039], [4.156, 4.554, -1.039], [6.233, 8.852, -1.039], [6.233, 2.951, -1.039], [2.078, 8.852, -1.039], [2.078, 2.951, -1.039], [8.311, 0.0, 1.039], [6.233, 7.249, 1.039], [8.311, 5.901, 1.039], [6.233, 1.348, 1.039], [4.156, 0.0, 1.039], [2.078, 7.249, 1.039], [4.156, 5.901, 1.039], [2.078, 1.348, 1.039], [8.311, 10.455, 3.117], [8.311, 4.554, 3.117], [4.156, 10.455, 3.117], [4.156, 4.554, 3.117], [6.233, 8.852, 3.117], [6.233, 2.951, 3.117], [2.078, 8.852, 3.117], [2.078, 2.951, 3.117], [8.311, 0.0, 5.194], [6.233, 7.249, 5.194], [8.311, 5.901, 5.194], [6.233, 1.348, 5.194], [4.156, 0.0, 5.194], [2.078, 7.249, 5.194], [4.156, 5.901, 5.194], [2.078, 1.348, 5.194], [6.25, 8.914, 7.142], [2.066, 8.917, 7.168], [4.17, 10.412, 7.213], [2.071, 2.995, 7.267], [6.238, 2.972, 7.266], [8.298, 10.476, 7.286], [4.164, 4.574, 7.362], [8.304, 4.597, 7.408], [2.084, 1.121, 9.156], [6.212, 7.388, 9.22], [2.162, 7.355, 9.227], [6.16, 1.271, 9.292], [4.162, 11.625, 9.322], [8.245, 11.726, 9.423], [0.022, 6.143, 9.42], [4.201, 5.981, 9.43], [6.178, 8.635, 11.473], [2.01, 8.6, 11.474], [5.722, 2.516, 11.514], [2.5, 1.68, 11.587], [8.173, 10.575, 11.68], [4.127, 10.769, 11.767], [4.362, 5.366, 11.85], [8.305, 6.356, 11.943], [0.123, 3.064, 12.0], [2.573, 6.059, 13.889], [6.365, 10.326, 13.91], [5.65, 7.016, 13.932], [0.326, 8.205, 13.928], [4.13, 0.688, 13.949], [1.121, 11.402, 13.957], [4.835, 3.846, 14.004], [3.398, 9.247, 13.996], [7.153, 1.732, 14.044], [7.89, 4.887, 14.045], [1.814, 2.8, 14.101], [3.854, 7.429, 15.64], [8.159, 9.969, 15.65], [5.146, 8.879, 15.65], [4.362, 5.666, 15.661], [6.877, 8.516, 15.653], [2.106, 7.818, 15.653], [7.401, 6.752, 15.66], [7.642, 11.718, 15.667], [0.827, 6.383, 15.662], [2.88, 11.036, 15.664], [1.593, 9.594, 15.657], [4.622, 10.664, 15.664], [5.889, 0.292, 15.674], [3.096, 4.243, 15.686], [6.105, 5.282, 15.682], [1.356, 4.62, 15.69], [3.623, 2.447, 15.704], [0.606, 1.363, 15.705], [2.359, 0.998, 15.702], [6.628, 3.501, 15.707], [5.364, 2.068, 15.707], [0.065, 3.132, 15.737], [7.89, 4.954, 17.453], [4.867, 3.877, 17.456], [1.852, 2.8, 17.465], [0.338, 8.168, 17.429], [5.625, 7.093, 17.43], [2.602, 6.029, 17.436], [1.098, 11.372, 17.443], [6.388, 10.303, 17.433], [3.365, 9.234, 17.427], [7.137, 1.714, 17.461], [4.121, 0.643, 17.452], [0.078, 3.15, 19.216], [5.368, 2.075, 19.216], [2.348, 1.0, 19.215], [0.834, 6.372, 19.207], [6.121, 5.298, 19.211], [3.1, 4.226, 19.214], [1.593, 9.586, 19.205], [6.879, 8.514, 19.203], [3.857, 7.443, 19.204], [7.638, 11.728, 19.212], [4.615, 10.656, 19.208], [6.645, 3.522, 19.215], [3.625, 2.448, 19.216], [0.604, 1.373, 19.215], [7.4, 6.745, 19.206], [4.378, 5.672, 19.21], [1.356, 4.6, 19.213], [8.159, 9.959, 19.207], [5.136, 8.887, 19.204], [2.113, 7.818, 19.204], [5.893, 0.299, 19.213], [2.871, 11.03, 19.209], [7.895, 4.945, 20.977], [4.874, 3.872, 20.979], [1.852, 2.798, 20.981], [0.339, 8.165, 20.972], [5.628, 7.092, 20.973], [2.605, 6.018, 20.976], [1.098, 11.383, 20.978], [6.387, 10.311, 20.975], [3.363, 9.238, 20.975], [7.143, 1.725, 20.982], [4.121, 0.653, 20.98], [0.082, 3.147, 22.752], [5.375, 2.076, 22.75], [2.351, 1.005, 22.75], [0.831, 6.367, 22.739], [6.125, 5.294, 22.745], [3.102, 4.219, 22.746], [1.589, 9.591, 22.74], [6.88, 8.517, 22.738], [3.856, 7.44, 22.737], [7.64, 11.736, 22.749], [4.618, 10.665, 22.743], [6.65, 3.52, 22.751], [3.627, 2.449, 22.75], [0.605, 1.378, 22.753], [7.401, 6.742, 22.74], [4.379, 5.666, 22.743], [1.356, 4.592, 22.746], [8.159, 9.965, 22.742], [5.138, 8.892, 22.738], [2.11, 7.815, 22.737], [5.897, 0.308, 22.748], [2.872, 11.04, 22.744], [7.895, 4.942, 24.517], [4.878, 3.859, 24.518], [1.856, 2.797, 24.528], [0.336, 8.168, 24.5], [5.623, 7.1, 24.496], [2.596, 6.014, 24.495], [1.106, 11.385, 24.519], [6.389, 10.32, 24.511], [3.361, 9.245, 24.475], [7.149, 1.724, 24.536], [4.13, 0.66, 24.522]]}, "structure_relaxed_in_r2scan": {"lattice_angstrom": [[8.311, 0.0, 0.0], [0.0, 11.803, 0.0], [1.64, 2.019, 43.964]], "species": ["B", "B", "B", "B", "B", "B", "B", "B", "B", "B", "B", "B", "B", "B", "B", "B", "B", "B", "B", "B", "B", "B", "Zr", "Zr", "Zr", "Zr", "Zr", "Zr", "Zr", "Zr", "Zr", "Zr", "In", "As", "As", "As", "As", "As", "As", "In", "In", "In", "As", "Al", "Al", "Al", "Al", "As", "As", "As", "In", "As", "As", "As", "In", "As", "In", "In", "Al", "Al", "As", "As", "Al", "As", "Al", "As", "As", "As", "As", "As", "In", "In", "In", "In", "Al", "As", "Al", "As", "Al", "As", "Al", "As", "As", "As", "As", "As", "In", "In", "In", "In", "Al", "As", "Al", "As", "Al", "As", "Al", "As", "As", "As", "As", "As", "In", "In", "In", "In", "Al", "As", "Al", "As", "Al", "As", "Al", "As", "In", "In", "As", "In", "In", "As", "As", "As", "As", "As", "As", "As", "Al", "Al", "Al", "Al", "In", "In", "In", "In", "As", "As", "As", "As", "As", "Zr", "Zr", "Zr", "Zr", "Zr", "Zr", "Zr", "Zr", "Zr", "Zr", "Zr", "B", "B", "B", "B", "B", "B", "B", "B", "B", "B", "B", "B", "B", "B", "B", "B", "B", "B", "B", "B", "B", "B", "Zr", "Zr", "Zr", "Zr", "Zr", "Zr", "Zr", "Zr", "Zr", "Zr", "Zr", "B", "B", "B", "B", "B", "B", "B", "B", "B", "B", "B", "B", "B", "B", "B", "B", "B", "B", "B", "B", "B", "B", "Zr", "Zr", "Zr", "Zr", "Zr", "Zr", "Zr", "Zr", "Zr", "Zr", "Zr", "B", "B", "B", "B", "B", "B", "B", "B", "B", "B", "B", "B", "B", "B", "B", "B", "B", "B", "B", "B", "B", "B", "Zr", "Zr", "Zr", "Zr", "Zr", "Zr", "Zr", "Zr", "Zr", "Zr", "Zr"], "cartesian_positions_angstrom": [[2.189, 5.435, -17.72], [4.469, 3.265, -17.716], [2.727, 3.638, -17.717], [0.464, 5.786, -17.685], [1.25, 9.008, -17.68], [3.472, 6.89, -17.707], [7.511, 4.373, -17.706], [8.286, 7.55, -17.695], [1.459, 2.209, -17.684], [2.978, 8.66, -17.684], [5.242, 6.507, -17.71], [5.764, 4.755, -17.696], [6.524, 7.93, -17.688], [8.03, 2.589, -17.669], [0.718, 10.788, -17.682], [6.757, 1.135, -17.667], [5.014, 1.486, -17.669], [7.286, 11.15, -17.665], [6.004, 9.698, -17.66], [4.249, 10.078, -17.672], [3.732, 0.033, -17.668], [1.98, 0.411, -17.651], [3.926, 5.08, -16.103], [7.848, 9.328, -16.029], [6.242, 3.008, -16.021], [0.97, 4.039, -15.994], [3.236, 1.85, -16.003], [4.705, 8.232, -15.992], [0.192, 0.786, -15.948], [5.506, 11.455, -15.926], [7.055, 6.19, -15.929], [2.468, 10.404, -15.895], [1.657, 7.303, -14.72], [4.09, 3.457, -13.895], [4.886, 6.292, -13.997], [3.853, 0.19, -13.87], [8.412, 10.843, -13.802], [4.024, 9.535, -13.686], [7.926, 4.6, -13.686], [1.524, 2.347, -13.541], [6.728, 8.415, -13.522], [6.558, 1.78, -13.526], [2.035, 7.183, -11.8], [0.008, 5.811, -11.448], [4.262, 6.125, -11.558], [8.302, 11.584, -11.322], [4.002, 0.108, -11.374], [1.873, 1.336, -11.184], [6.399, 7.331, -11.19], [6.238, 1.098, -11.106], [2.074, 8.616, -9.549], [4.184, 4.612, -9.486], [4.042, 10.382, -9.402], [8.297, 4.568, -9.317], [6.232, 2.991, -9.29], [0.102, 10.321, -9.247], [2.083, 3.059, -9.257], [6.227, 8.959, -9.2], [4.129, 11.764, -7.306], [4.15, 5.871, -7.31], [2.089, 7.231, -7.302], [6.224, 1.318, -7.266], [0.034, 11.811, -7.271], [2.101, 1.368, -7.256], [8.304, 5.927, -7.259], [6.206, 7.239, -7.235], [8.311, 10.455, -5.194], [8.311, 4.554, -5.194], [4.156, 10.455, -5.194], [4.156, 4.554, -5.194], [6.233, 8.852, -5.194], [6.233, 2.951, -5.194], [2.078, 8.852, -5.194], [2.078, 2.951, -5.194], [8.311, 0.0, -3.117], [6.233, 7.249, -3.117], [8.311, 5.901, -3.117], [6.233, 1.348, -3.117], [4.156, 0.0, -3.117], [2.078, 7.249, -3.117], [4.156, 5.901, -3.117], [2.078, 1.348, -3.117], [8.311, 10.455, -1.039], [8.311, 4.554, -1.039], [4.156, 10.455, -1.039], [4.156, 4.554, -1.039], [6.233, 8.852, -1.039], [6.233, 2.951, -1.039], [2.078, 8.852, -1.039], [2.078, 2.951, -1.039], [8.311, 0.0, 1.039], [6.233, 7.249, 1.039], [8.311, 5.901, 1.039], [6.233, 1.348, 1.039], [4.156, 0.0, 1.039], [2.078, 7.249, 1.039], [4.156, 5.901, 1.039], [2.078, 1.348, 1.039], [8.311, 10.455, 3.117], [8.311, 4.554, 3.117], [4.156, 10.455, 3.117], [4.156, 4.554, 3.117], [6.233, 8.852, 3.117], [6.233, 2.951, 3.117], [2.078, 8.852, 3.117], [2.078, 2.951, 3.117], [8.311, 0.0, 5.194], [6.233, 7.249, 5.194], [8.311, 5.901, 5.194], [6.233, 1.348, 5.194], [4.156, 0.0, 5.194], [2.078, 7.249, 5.194], [4.156, 5.901, 5.194], [2.078, 1.348, 5.194], [6.243, 8.911, 7.148], [2.06, 8.917, 7.179], [4.164, 10.413, 7.204], [2.066, 2.985, 7.287], [6.242, 2.963, 7.277], [8.288, 10.48, 7.277], [4.165, 4.564, 7.342], [8.303, 4.604, 7.399], [2.071, 1.107, 9.153], [6.206, 7.393, 9.218], [2.169, 7.325, 9.212], [6.144, 1.27, 9.297], [4.154, 11.632, 9.319], [8.237, 11.726, 9.43], [0.015, 6.164, 9.422], [4.216, 5.971, 9.421], [6.182, 8.628, 11.497], [2.072, 8.52, 11.494], [5.665, 2.461, 11.554], [2.486, 1.662, 11.602], [8.248, 10.555, 11.654], [4.173, 10.775, 11.745], [4.351, 5.32, 11.83], [8.252, 6.367, 11.926], [0.132, 3.116, 11.976], [2.597, 6.054, 13.904], [6.378, 10.324, 13.917], [5.641, 7.023, 13.948], [0.325, 8.187, 13.92], [4.129, 0.684, 13.95], [1.105, 11.407, 13.947], [4.85, 3.85, 14.014], [3.397, 9.246, 13.986], [7.168, 1.748, 14.044], [7.911, 4.905, 14.051], [1.824, 2.793, 14.092], [3.855, 7.436, 15.652], [8.161, 9.971, 15.649], [5.144, 8.885, 15.649], [4.367, 5.668, 15.67], [6.879, 8.523, 15.654], [2.105, 7.82, 15.654], [7.402, 6.757, 15.674], [7.644, 11.722, 15.677], [0.835, 6.39, 15.676], [2.88, 11.035, 15.666], [1.596, 9.594, 15.651], [4.623, 10.666, 15.67], [5.894, 0.295, 15.672], [3.106, 4.244, 15.686], [6.113, 5.287, 15.682], [1.367, 4.621, 15.701], [3.634, 2.445, 15.709], [0.613, 1.362, 15.713], [2.366, 1.001, 15.706], [6.638, 3.503, 15.714], [5.374, 2.066, 15.703], [0.071, 3.134, 15.742], [7.894, 4.952, 17.456], [4.871, 3.875, 17.457], [1.861, 2.8, 17.465], [0.34, 8.169, 17.431], [5.628, 7.095, 17.43], [2.608, 6.029, 17.441], [1.103, 11.379, 17.446], [6.39, 10.309, 17.436], [3.368, 9.24, 17.429], [7.143, 1.717, 17.465], [4.127, 0.648, 17.45], [0.081, 3.151, 19.219], [5.371, 2.077, 19.22], [2.349, 1.002, 19.218], [0.837, 6.374, 19.209], [6.125, 5.3, 19.215], [3.104, 4.228, 19.217], [1.594, 9.586, 19.206], [6.88, 8.514, 19.207], [3.859, 7.445, 19.209], [7.638, 11.729, 19.214], [4.616, 10.657, 19.209], [6.649, 3.525, 19.22], [3.628, 2.45, 19.218], [0.606, 1.376, 19.219], [7.402, 6.746, 19.211], [4.38, 5.673, 19.212], [1.36, 4.601, 19.218], [8.16, 9.96, 19.207], [5.136, 8.888, 19.206], [2.114, 7.818, 19.206], [5.893, 0.299, 19.215], [2.872, 11.03, 19.21], [7.898, 4.946, 20.982], [4.875, 3.873, 20.986], [1.854, 2.797, 20.984], [0.343, 8.167, 20.976], [5.631, 7.097, 20.976], [2.609, 6.022, 20.981], [1.1, 11.383, 20.982], [6.386, 10.31, 20.979], [3.364, 9.24, 20.98], [7.143, 1.724, 20.984], [4.122, 0.653, 20.985], [0.081, 3.147, 22.751], [5.372, 2.077, 22.751], [2.348, 1.007, 22.752], [0.833, 6.366, 22.741], [6.125, 5.294, 22.743], [3.102, 4.221, 22.747], [1.592, 9.593, 22.742], [6.882, 8.515, 22.742], [3.858, 7.442, 22.742], [7.641, 11.737, 22.75], [4.617, 10.663, 22.748], [6.65, 3.523, 22.751], [3.626, 2.449, 22.75], [0.604, 1.377, 22.752], [7.401, 6.742, 22.743], [4.381, 5.664, 22.742], [1.358, 4.592, 22.751], [8.159, 9.965, 22.744], [5.137, 8.889, 22.741], [2.114, 7.816, 22.746], [5.895, 0.308, 22.753], [2.87, 11.037, 22.75], [7.9, 4.948, 24.515], [4.874, 3.856, 24.52], [1.852, 2.801, 24.53], [0.35, 8.174, 24.504], [5.627, 7.1, 24.501], [2.604, 6.024, 24.498], [1.105, 11.382, 24.52], [6.381, 10.311, 24.51], [3.363, 9.245, 24.49], [7.147, 1.722, 24.531], [4.121, 0.65, 24.518]]}}, {"contact_face": "(10-10)", "contact_strains_percent": [1.2, -4.2], "area_angstrom2": 98.1, "formula": "Al24As52B90In24Zr54", "electron_barrier_eV": 0.5, "hole_barrier_eV": 0.86, "interface_energy_J_per_m2": 1.84, "rough_electron_barriers_at_the_semiconductors_upper_and_lower_faces_from_the_field_in_its_middle_eV": [0.28, 0.71], "k_mesh": [4, 2, 1], "largest_force_eV_per_angstrom": 0.097, "relaxation_settled": true, "thickest_mixed_layer_angstrom": 0.0, "contact_atoms": 144, "contact_atoms_over_3.6_angstrom_from_the_semiconductors": 104, "structure_from_the_learned_potential": {"lattice_angstrom": [[4.156, 5.901, 0.0], [-12.467, 5.901, 0.0], [2.319, -2.682, 41.548]], "species": ["Zr", "Zr", "Zr", "Zr", "Zr", "Zr", "Zr", "Zr", "Zr", "B", "B", "B", "B", "B", "B", "B", "B", "B", "B", "B", "B", "B", "B", "B", "B", "B", "B", "Zr", "Zr", "Zr", "Zr", "Zr", "Zr", "Zr", "Zr", "Zr", "As", "As", "As", "As", "As", "In", "As", "In", "Al", "In", "Al", "As", "Al", "As", "Al", "As", "As", "As", "As", "As", "In", "In", "In", "In", "Al", "Al", "Al", "Al", "As", "As", "As", "As", "As", "As", "As", "As", "In", "In", "In", "In", "Al", "As", "Al", "As", "Al", "As", "Al", "As", "As", "As", "As", "As", "In", "In", "In", "In", "Al", "As", "Al", "As", "Al", "As", "Al", "As", "As", "As", "As", "As", "In", "In", "In", "In", "Al", "As", "Al", "As", "Al", "As", "Al", "As", "As", "As", "As", "In", "As", "In", "In", "In", "Al", "Al", "Al", "Al", "As", "As", "In", "As", "As", "As", "As", "As", "Zr", "Zr", "Zr", "Zr", "Zr", "Zr", "Zr", "Zr", "Zr", "B", "B", "B", "B", "B", "B", "B", "B", "B", "B", "B", "B", "B", "B", "B", "B", "B", "B", "Zr", "Zr", "Zr", "Zr", "Zr", "Zr", "Zr", "Zr", "Zr", "B", "B", "B", "B", "B", "B", "B", "B", "B", "B", "B", "B", "B", "B", "B", "B", "B", "B", "Zr", "Zr", "Zr", "Zr", "Zr", "Zr", "Zr", "Zr", "Zr", "B", "B", "B", "B", "B", "B", "B", "B", "B", "B", "B", "B", "B", "B", "B", "B", "B", "B", "Zr", "Zr", "Zr", "Zr", "Zr", "Zr", "Zr", "Zr", "Zr", "B", "B", "B", "B", "B", "B", "B", "B", "B", "B", "B", "B", "B", "B", "B", "B", "B", "B"], "cartesian_positions_angstrom": [[-0.694, 6.874, -18.398], [-6.229, 4.252, -18.394], [0.692, 3.577, -18.384], [-7.614, 7.533, -18.381], [-10.385, 6.209, -18.372], [-3.464, 5.563, -18.376], [-4.852, 8.843, -18.371], [-2.081, 2.274, -18.368], [-8.997, 10.791, -18.362], [-8.304, 5.226, -17.471], [-1.39, 4.561, -17.464], [1.386, 5.876, -17.452], [-9.692, 8.504, -17.429], [-4.164, 3.276, -17.443], [-2.775, 7.865, -17.439], [-5.536, 6.553, -17.432], [-6.923, 9.812, -17.423], [0.005, 1.283, -17.41], [0.0, 5.226, -16.684], [-6.907, 5.886, -16.668], [-1.403, 8.522, -16.633], [-11.082, 7.843, -16.601], [-5.524, 10.474, -16.592], [-2.783, 3.93, -16.597], [2.773, 6.524, -16.574], [-4.159, 7.217, -16.573], [-8.317, 9.16, -16.563], [-2.025, 6.162, -15.654], [-8.947, 6.823, -15.621], [0.639, 7.542, -15.608], [-3.468, 9.567, -15.611], [2.02, 4.231, -15.573], [-0.701, 2.977, -15.557], [-4.887, 4.887, -15.564], [-7.544, 11.39, -15.526], [-6.293, 8.216, -15.504], [2.725, 6.509, -14.33], [-4.073, 7.223, -14.266], [-10.916, 7.853, -14.166], [-0.253, 5.142, -13.705], [-7.305, 5.752, -13.595], [-1.414, 8.552, -13.415], [-6.758, 10.013, -13.026], [-2.658, 3.661, -13.06], [-9.067, 5.395, -11.875], [-5.976, 7.484, -11.961], [-3.694, 5.732, -11.457], [-10.44, 7.402, -11.593], [-8.115, 11.673, -11.436], [-1.932, 1.356, -11.481], [0.158, 5.928, -11.333], [-1.85, 7.327, -11.171], [-8.386, 4.608, -9.516], [-4.076, 4.603, -9.285], [-8.277, 10.415, -9.321], [0.029, 4.525, -9.323], [-10.367, 8.834, -9.391], [-6.22, 8.762, -9.37], [-2.039, 2.902, -9.332], [-2.085, 9.043, -9.249], [-8.352, 5.871, -7.33], [-8.302, 11.785, -7.265], [0.002, 5.904, -7.267], [-4.124, 5.934, -7.23], [-10.393, 7.247, -7.291], [-6.245, 7.2, -7.275], [-2.065, 7.294, -7.275], [-2.066, 1.319, -7.249], [-8.311, 4.554, -5.194], [-4.156, 4.554, -5.194], [-8.311, 10.455, -5.194], [0.0, 4.554, -5.194], [-6.233, 8.852, -5.194], [-6.233, 2.951, -5.194], [2.078, 2.951, -5.194], [-2.078, 2.951, -5.194], [-8.311, 5.901, -3.117], [-6.233, 7.249, -3.117], [-4.156, 5.901, -3.117], [-2.078, 7.249, -3.117], [4.156, 5.901, -3.117], [-10.389, 7.249, -3.117], [0.0, 5.901, -3.117], [-2.078, 1.348, -3.117], [-8.311, 4.554, -1.039], [-4.156, 4.554, -1.039], [-8.311, 10.455, -1.039], [0.0, 4.554, -1.039], [-6.233, 8.852, -1.039], [-6.233, 2.951, -1.039], [2.078, 2.951, -1.039], [-2.078, 2.951, -1.039], [-8.311, 5.901, 1.039], [-6.233, 7.249, 1.039], [-4.156, 5.901, 1.039], [-2.078, 7.249, 1.039], [4.156, 5.901, 1.039], [-10.389, 7.249, 1.039], [0.0, 5.901, 1.039], [-2.078, 1.348, 1.039], [-8.311, 4.554, 3.117], [-4.156, 4.554, 3.117], [-8.311, 10.455, 3.117], [0.0, 4.554, 3.117], [-6.233, 8.852, 3.117], [-6.233, 2.951, 3.117], [2.078, 2.951, 3.117], [-2.078, 2.951, 3.117], [-8.311, 5.901, 5.194], [-6.233, 7.249, 5.194], [-4.156, 5.901, 5.194], [-2.078, 7.249, 5.194], [4.156, 5.901, 5.194], [-10.389, 7.249, 5.194], [0.0, 5.901, 5.194], [-2.078, 1.348, 5.194], [-8.194, 4.416, 7.075], [-8.391, 10.219, 7.055], [-0.123, 4.625, 7.25], [1.878, 2.928, 7.183], [-4.105, 4.634, 7.387], [-6.202, 8.796, 7.274], [-1.923, 8.767, 7.392], [-2.109, 2.82, 7.46], [-8.77, 11.097, 9.237], [-8.833, 4.664, 9.341], [-3.841, 6.131, 9.408], [0.049, 5.469, 9.592], [-1.655, 7.285, 9.705], [-5.283, 8.182, 9.762], [0.963, 2.572, 9.763], [2.192, 7.036, 9.79], [-10.75, 5.951, 9.902], [-8.791, 9.098, 10.84], [-7.252, 5.76, 10.842], [-3.211, 3.915, 10.843], [0.25, 7.445, 12.065], [-1.095, 2.839, 12.099], [-3.916, 9.323, 12.137], [-6.659, 8.084, 12.157], [-9.512, 6.799, 12.164], [-8.064, 11.443, 12.191], [1.55, 4.294, 12.168], [-2.481, 6.204, 12.176], [-5.271, 4.823, 12.239], [-8.781, 9.133, 13.108], [-3.188, 3.854, 13.116], [-7.397, 5.785, 13.119], [-5.986, 10.382, 13.134], [-1.828, 8.449, 13.158], [-4.589, 7.108, 13.15], [0.924, 1.905, 13.163], [-0.46, 5.199, 13.175], [2.311, 6.496, 13.167], [-10.165, 8.468, 13.972], [-7.374, 9.757, 13.975], [-8.773, 5.135, 13.975], [-1.82, 4.517, 13.986], [-4.594, 3.188, 13.988], [-5.985, 6.459, 13.99], [-0.459, 1.253, 14.01], [-3.211, 7.776, 14.012], [0.927, 5.852, 14.015], [-8.075, 7.456, 14.901], [-2.523, 2.224, 14.923], [3.01, 4.855, 14.926], [-6.685, 4.169, 14.927], [-10.841, 6.151, 14.928], [0.242, 3.541, 14.933], [-3.905, 5.492, 14.932], [-5.299, 8.759, 14.931], [-1.136, 6.816, 14.941], [0.936, 5.835, 15.878], [-4.598, 3.2, 15.863], [-7.382, 9.751, 15.854], [-0.452, 1.244, 15.875], [-1.834, 4.512, 15.863], [-3.22, 7.786, 15.876], [-8.761, 5.16, 15.854], [-10.146, 8.454, 15.855], [-5.996, 6.469, 15.859], [2.32, 6.487, 16.767], [-3.218, 3.858, 16.762], [-5.993, 10.408, 16.752], [0.935, 1.894, 16.759], [-0.45, 5.173, 16.765], [-1.834, 8.447, 16.764], [-7.38, 5.818, 16.753], [-8.763, 9.1, 16.751], [-4.608, 7.13, 16.762], [-1.14, 2.88, 17.682], [-2.529, 6.152, 17.68], [-9.454, 6.806, 17.667], [1.631, 4.188, 17.676], [0.244, 7.469, 17.681], [-5.299, 4.84, 17.677], [-6.687, 8.114, 17.67], [-8.067, 11.397, 17.674], [-3.914, 9.429, 17.674], [2.322, 6.483, 18.598], [-3.22, 3.86, 18.597], [-5.992, 10.41, 18.593], [0.938, 1.89, 18.595], [-0.45, 5.172, 18.598], [-1.836, 8.45, 18.598], [-7.379, 5.822, 18.594], [-8.761, 9.1, 18.593], [-4.609, 7.134, 18.596], [-0.449, 1.234, 19.498], [-1.835, 4.517, 19.502], [-8.764, 5.165, 19.499], [-10.145, 8.444, 19.498], [0.935, 5.827, 19.501], [-4.606, 3.206, 19.501], [-5.994, 6.48, 19.499], [-7.376, 9.754, 19.498], [-3.224, 7.792, 19.499], [0.244, 3.532, 20.416], [-1.142, 6.813, 20.413], [-8.069, 7.46, 20.415], [3.015, 4.839, 20.416], [-2.525, 2.225, 20.417], [-3.913, 5.501, 20.418], [-5.3, 8.774, 20.418], [-10.839, 6.146, 20.416], [-6.685, 4.187, 20.415], [-0.451, 1.234, 21.332], [-1.836, 4.52, 21.336], [-8.763, 5.164, 21.343], [-10.146, 8.442, 21.334], [0.934, 5.829, 21.334], [-4.605, 3.208, 21.336], [-5.992, 6.481, 21.339], [-7.375, 9.752, 21.34], [-3.223, 7.793, 21.335], [0.93, 1.882, 22.219], [-0.458, 5.175, 22.23], [-7.375, 5.823, 22.238], [-8.756, 9.098, 22.231], [2.322, 6.486, 22.224], [-3.216, 3.869, 22.233], [-4.606, 7.137, 22.234], [-5.994, 10.405, 22.245], [-1.838, 8.449, 22.22]]}, "structure_relaxed_in_r2scan": {"lattice_angstrom": [[4.156, 5.901, 0.0], [-12.467, 5.901, 0.0], [2.31, -2.691, 41.609]], "species": ["Zr", "Zr", "Zr", "Zr", "Zr", "Zr", "Zr", "Zr", "Zr", "B", "B", "B", "B", "B", "B", "B", "B", "B", "B", "B", "B", "B", "B", "B", "B", "B", "B", "Zr", "Zr", "Zr", "Zr", "Zr", "Zr", "Zr", "Zr", "Zr", "As", "As", "As", "As", "As", "In", "As", "In", "Al", "In", "Al", "As", "Al", "As", "Al", "As", "As", "As", "As", "As", "In", "In", "In", "In", "Al", "Al", "Al", "Al", "As", "As", "As", "As", "As", "As", "As", "As", "In", "In", "In", "In", "Al", "As", "Al", "As", "Al", "As", "Al", "As", "As", "As", "As", "As", "In", "In", "In", "In", "Al", "As", "Al", "As", "Al", "As", "Al", "As", "As", "As", "As", "As", "In", "In", "In", "In", "Al", "As", "Al", "As", "Al", "As", "Al", "As", "As", "As", "As", "In", "As", "In", "In", "In", "Al", "Al", "Al", "Al", "As", "As", "In", "As", "As", "As", "As", "As", "Zr", "Zr", "Zr", "Zr", "Zr", "Zr", "Zr", "Zr", "Zr", "B", "B", "B", "B", "B", "B", "B", "B", "B", "B", "B", "B", "B", "B", "B", "B", "B", "B", "Zr", "Zr", "Zr", "Zr", "Zr", "Zr", "Zr", "Zr", "Zr", "B", "B", "B", "B", "B", "B", "B", "B", "B", "B", "B", "B", "B", "B", "B", "B", "B", "B", "Zr", "Zr", "Zr", "Zr", "Zr", "Zr", "Zr", "Zr", "Zr", "B", "B", "B", "B", "B", "B", "B", "B", "B", "B", "B", "B", "B", "B", "B", "B", "B", "B", "Zr", "Zr", "Zr", "Zr", "Zr", "Zr", "Zr", "Zr", "Zr", "B", "B", "B", "B", "B", "B", "B", "B", "B", "B", "B", "B", "B", "B", "B", "B", "B", "B"], "cartesian_positions_angstrom": [[-0.695, 6.871, -18.398], [-6.226, 4.249, -18.409], [0.693, 3.585, -18.397], [-7.611, 7.535, -18.403], [-10.383, 6.206, -18.398], [-3.458, 5.55, -18.386], [-4.852, 8.845, -18.384], [-2.081, 2.286, -18.371], [-8.992, 10.792, -18.37], [-8.299, 5.235, -17.497], [-1.378, 4.562, -17.461], [1.393, 5.879, -17.467], [-9.693, 8.511, -17.46], [-4.168, 3.276, -17.437], [-2.778, 7.861, -17.456], [-5.539, 6.555, -17.464], [-6.918, 9.815, -17.444], [0.011, 1.287, -17.443], [0.018, 5.226, -16.669], [-6.903, 5.892, -16.679], [-1.414, 8.508, -16.611], [-11.074, 7.838, -16.62], [-5.521, 10.483, -16.597], [-2.783, 3.926, -16.567], [2.782, 6.524, -16.583], [-4.16, 7.222, -16.591], [-8.309, 9.152, -16.579], [-2.047, 6.135, -15.645], [-8.942, 6.832, -15.662], [0.639, 7.535, -15.623], [-3.471, 9.563, -15.629], [2.051, 4.212, -15.572], [-0.67, 2.975, -15.573], [-4.901, 4.918, -15.599], [-7.533, 11.394, -15.536], [-6.292, 8.217, -15.524], [2.725, 6.521, -14.365], [-4.089, 7.23, -14.282], [-10.855, 7.829, -14.15], [-0.231, 5.131, -13.744], [-7.352, 5.771, -13.623], [-1.401, 8.67, -13.439], [-6.826, 10.004, -12.983], [-2.667, 3.628, -12.952], [-9.103, 5.4, -11.872], [-6.047, 7.468, -11.94], [-3.742, 5.773, -11.494], [-10.467, 7.415, -11.563], [-8.109, 11.669, -11.393], [-1.94, 1.324, -11.442], [0.119, 5.946, -11.351], [-1.874, 7.361, -11.24], [-8.382, 4.63, -9.509], [-4.068, 4.616, -9.3], [-8.273, 10.406, -9.286], [0.017, 4.529, -9.327], [-10.367, 8.846, -9.378], [-6.205, 8.761, -9.366], [-2.045, 2.892, -9.316], [-2.078, 9.045, -9.281], [-8.351, 5.881, -7.332], [-8.301, 11.792, -7.263], [-0.004, 5.909, -7.275], [-4.118, 5.933, -7.238], [-10.396, 7.256, -7.281], [-6.239, 7.201, -7.26], [-2.062, 7.309, -7.284], [-2.069, 1.322, -7.232], [-8.311, 4.554, -5.194], [-4.156, 4.554, -5.194], [-8.311, 10.455, -5.194], [0.0, 4.554, -5.194], [-6.233, 8.852, -5.194], [-6.233, 2.951, -5.194], [2.078, 2.951, -5.194], [-2.078, 2.951, -5.194], [-8.311, 5.901, -3.117], [-6.233, 7.249, -3.117], [-4.156, 5.901, -3.117], [-2.078, 7.249, -3.117], [4.156, 5.901, -3.117], [-10.389, 7.249, -3.117], [0.0, 5.901, -3.117], [-2.078, 1.348, -3.117], [-8.311, 4.554, -1.039], [-4.156, 4.554, -1.039], [-8.311, 10.455, -1.039], [0.0, 4.554, -1.039], [-6.233, 8.852, -1.039], [-6.233, 2.951, -1.039], [2.078, 2.951, -1.039], [-2.078, 2.951, -1.039], [-8.311, 5.901, 1.039], [-6.233, 7.249, 1.039], [-4.156, 5.901, 1.039], [-2.078, 7.249, 1.039], [4.156, 5.901, 1.039], [-10.389, 7.249, 1.039], [0.0, 5.901, 1.039], [-2.078, 1.348, 1.039], [-8.311, 4.554, 3.117], [-4.156, 4.554, 3.117], [-8.311, 10.455, 3.117], [0.0, 4.554, 3.117], [-6.233, 8.852, 3.117], [-6.233, 2.951, 3.117], [2.078, 2.951, 3.117], [-2.078, 2.951, 3.117], [-8.311, 5.901, 5.194], [-6.233, 7.249, 5.194], [-4.156, 5.901, 5.194], [-2.078, 7.249, 5.194], [4.156, 5.901, 5.194], [-10.389, 7.249, 5.194], [0.0, 5.901, 5.194], [-2.078, 1.348, 5.194], [-8.165, 4.436, 7.094], [-8.353, 10.24, 7.053], [-0.057, 4.631, 7.212], [1.942, 2.921, 7.205], [-4.095, 4.62, 7.358], [-6.171, 8.806, 7.262], [-1.913, 8.752, 7.391], [-2.048, 2.87, 7.409], [-8.773, 11.139, 9.226], [-8.856, 4.642, 9.361], [-3.828, 6.129, 9.339], [0.172, 5.579, 9.496], [-1.66, 7.243, 9.656], [-5.294, 8.158, 9.746], [1.008, 2.609, 9.75], [2.222, 7.155, 9.652], [-10.755, 5.963, 9.882], [-8.805, 9.107, 10.849], [-7.253, 5.728, 10.859], [-3.244, 3.932, 10.863], [0.224, 7.443, 12.075], [-1.108, 2.809, 12.086], [-3.931, 9.327, 12.167], [-6.657, 8.073, 12.161], [-9.523, 6.791, 12.152], [-8.056, 11.4, 12.212], [1.531, 4.288, 12.164], [-2.492, 6.203, 12.194], [-5.289, 4.81, 12.273], [-8.784, 9.118, 13.122], [-3.201, 3.85, 13.126], [-7.407, 5.784, 13.133], [-5.994, 10.368, 13.139], [-1.837, 8.446, 13.147], [-4.593, 7.088, 13.141], [0.919, 1.882, 13.152], [-0.474, 5.172, 13.156], [2.309, 6.477, 13.127], [-10.173, 8.457, 13.974], [-7.385, 9.746, 13.99], [-8.781, 5.129, 13.988], [-1.833, 4.507, 13.99], [-4.6, 3.177, 13.999], [-5.997, 6.458, 13.998], [-0.466, 1.232, 14.001], [-3.22, 7.774, 14.016], [0.919, 5.841, 14.003], [-8.086, 7.451, 14.913], [-2.528, 2.201, 14.921], [2.996, 4.85, 14.928], [-6.692, 4.155, 14.938], [-10.852, 6.145, 14.93], [0.23, 3.526, 14.927], [-3.914, 5.489, 14.942], [-5.306, 8.75, 14.933], [-1.145, 6.806, 14.936], [0.928, 5.823, 15.872], [-4.601, 3.19, 15.871], [-7.394, 9.742, 15.861], [-0.46, 1.232, 15.874], [-1.843, 4.499, 15.872], [-3.228, 7.779, 15.88], [-8.767, 5.156, 15.864], [-10.152, 8.446, 15.861], [-6.007, 6.463, 15.868], [2.314, 6.477, 16.771], [-3.222, 3.846, 16.773], [-6.001, 10.403, 16.762], [0.928, 1.888, 16.765], [-0.457, 5.161, 16.769], [-1.838, 8.436, 16.772], [-7.388, 5.814, 16.767], [-8.772, 9.095, 16.763], [-4.615, 7.124, 16.773], [-1.146, 2.863, 17.693], [-2.537, 6.144, 17.692], [-9.462, 6.802, 17.682], [1.622, 4.178, 17.692], [0.238, 7.454, 17.692], [-5.305, 4.832, 17.692], [-6.694, 8.108, 17.684], [-8.076, 11.392, 17.689], [-3.92, 9.419, 17.688], [2.314, 6.473, 18.62], [-3.225, 3.85, 18.619], [-6.0, 10.405, 18.614], [0.931, 1.884, 18.618], [-0.456, 5.162, 18.618], [-1.84, 8.441, 18.619], [-7.386, 5.817, 18.617], [-8.768, 9.094, 18.617], [-4.615, 7.128, 18.618], [-0.456, 1.226, 19.52], [-1.841, 4.506, 19.521], [-8.771, 5.161, 19.52], [-10.15, 8.439, 19.52], [0.929, 5.817, 19.522], [-4.609, 3.197, 19.521], [-6.0, 6.475, 19.519], [-7.382, 9.753, 19.52], [-3.227, 7.785, 19.52], [0.238, 3.521, 20.449], [-1.147, 6.803, 20.445], [-8.074, 7.456, 20.448], [3.006, 4.836, 20.45], [-2.531, 2.21, 20.448], [-3.92, 5.493, 20.449], [-5.306, 8.769, 20.447], [-10.849, 6.145, 20.449], [-6.691, 4.18, 20.445], [-0.456, 1.224, 21.373], [-1.842, 4.508, 21.368], [-8.772, 5.161, 21.375], [-10.15, 8.44, 21.373], [0.927, 5.818, 21.372], [-4.608, 3.197, 21.368], [-5.999, 6.474, 21.371], [-7.38, 9.75, 21.375], [-3.227, 7.786, 21.366], [0.925, 1.878, 22.267], [-0.462, 5.163, 22.271], [-7.382, 5.82, 22.271], [-8.758, 9.093, 22.274], [2.317, 6.471, 22.274], [-3.218, 3.859, 22.266], [-4.613, 7.131, 22.273], [-6.002, 10.403, 22.281], [-1.842, 8.438, 22.258]]}}], "notes_on_the_results": {"notes": ["in cells 1 and 3 the two interfaces together are rich in the semiconductor's anions, as the search could choose among a face's endings and add atoms; a real contact with fewer to draw on could have another barrier", "the search could add or remove atoms at the chemical potentials given, as if from a reservoir, and the interface energy includes what that gained; had the two crystals been their only source, with pure elements left over or the alloy's proportions shifted, the same cells would give 2.99 J/m², or less if those elements reacted in turn"]}, "run_times": ["structure search with the learned potential PET-MAD, 6 runs (223 to 252 atoms): 753 to 1,340 s each on 16 vCPUs (AMD EPYC, Intel Xeon).", "r²SCAN relaxation in our DFT code (223 atoms): 554 s on 16 vCPUs (AMD EPYC).", "r²SCAN single point in our DFT code (223 atoms): 1,226 s on 60 vCPUs (Intel Xeon).", "r²SCAN relaxation in our DFT code, 2 runs (244 to 249 atoms): 142 to 416 s each on 60 vCPUs (AMD EPYC, Intel Xeon).", "r²SCAN single point in our DFT code, 2 runs (244 to 249 atoms): 118 to 375 s each on 60 vCPUs (AMD EPYC, Intel Xeon)."]}